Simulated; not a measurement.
{"formula": "EuPdTeO6", "space_group": "P312", "property": "magnetic ordering temperature, exchange couplings and magnons", "method": {"name": "r²SCAN+U (U = 5.4 eV on Eu) linear response, with a classical Monte Carlo", "program": "The DFT code and UppASD 6.0.2", "known_error": "Our tests had too few crystals with such spins to give its error."}, "notes": ["The spins are turned slightly, with all the electrons free to relax, and the energy is mapped on E = −Σ J e·e over pairs of unit vectors, so a positive J favours parallel spins.", "The response is on a k-mesh of 720 points, with 102 empty bands and a smearing of 0.1 eV.", "The Curie–Weiss temperature is much rougher than an ordering temperature, and can have the wrong sign where couplings compete.", "The values leave out spin–orbit coupling.", "The remaining notes are on the crystal's structure and ground state.", "r²SCAN can make the volume of a compound of divalent Eu 5% too small. It also binds trivalent Eu too weakly, by about 0.6 eV for each Eu atom beyond its usual error, in our test against measurement.", "r²SCAN can give a metal moments that are too large, or that the real one lacks, and can choose the wrong order."], "caution": "Some of these results are doubtful; see the notes after them.", "structure": {"cell": {"a": 5.238, "c": 5.116}, "sites": [["Eu", "1a", 0, 0, 0], ["Pd", "1d", "1/3", "2/3", 0.5], ["Te", "1f", "2/3", "1/3", 0.5], ["O", "6l", 0.3734, 0.0169, 0.713]], "relaxed_in": "r²SCAN", "starting_structure": "a guess, made by putting other elements into another crystal's structure, and relaxing or resizing it with learned potentials"}, "values": {"curie_temperature_K": null}, "ground_state": {"method": "r²SCAN", "program": "dft", "energy_above_hull_meV_per_atom": 0, "magnetic_order": "ferromagnetic"}, "notes_on_the_results": {"notes": ["None of the figures below is given as a value, since its Eu has the moment of the trivalent ion, whose real orbital moment cancels its spin, so that the real crystal may lack the model's spins on Eu.", "An oxide or a halide without a gap is often a false metal, whose couplings can be far from the real crystal's.", "In this calculation it is a metal. Its spins are Eu 6.99 μB, with what they induce around them. The moment on Pd (0.36 μB) counts as induced, and not as a spin.", "The chief couplings in meV, each with the first atom's number of such neighbours: Eu–Eu +0.58 (2 at 5.12 Å), +0.65 (6 at 5.24 Å), +3.28 (2 at 7.32 Å), +0.20 (10 at 7.32 Å), +0.18 (4 at 9.07 Å), +0.04 (2 at 9.07 Å), +0.30 (4 at 10.42 Å), +0.02 (8 at 10.42 Å). They are chosen by strength, number and nearness, and the strongest left out is Eu–Eu +0.24 (2 at 11.66 Å), +0.02 (10 at 11.66 Å).", "All of one atom's couplings add up to: Eu +15.2 meV. The model fades them out between 7 and 14 Å, and each sum is of the faded ones, though the chief couplings are given whole. Pairs that the crystal's symmetry relates have different couplings in this order, which no Heisenberg model on a rigid lattice would give. One cause may be that the order strains the cell, so that the pairs' lengths differ from those listed by up to 0.06 Å. The couplings are therefore averaged for all but the magnons, and then add up to: Eu +15.3 meV.", "In the model this order is stable against every small turn, so no spiral, canting or other order lies lower.", "In a classical Monte Carlo (UppASD) it orders at 52 K, against 59 K in mean field. The Curie–Weiss temperature is +59 K.", "Magnons, by UppASD's linear spin-wave theory without anisotropy: their band is 6.3 meV wide, and the stiffness D of ħω = Dq² is 28 meV Å², the geometric mean of three principal values that run from 15 to 76. That is an exchange stiffness A of 0.63 pJ/m. The higher magnons would be broadened by the electrons' spin flips.", "The remaining notes are on the crystal's structure and ground state.", "Its Eu has a moment of about 6 μB, which marks it as trivalent, or nearly so. The real trivalent ion has no moment in its ground state, since its orbital moment, which is left out here, cancels its spin. r²SCAN also puts its one empty majority-spin 4f level at or just above the Fermi level, which closes any real gap or makes it far too narrow.", "A distortion to a lower symmetry strains the crystal by up to 0.8% and shifts atoms by up to 0.05 Å, which is averaged out in the structure that is given.", "r²SCAN puts europium's filled 4f states too high, which often closes a gap, and then makes its magnetic order unreliable. In that functional the crystal's electrons nearly fill whole bands, so the real one may well be a semiconductor."]}, "run_times": {"this_property": ["r²SCAN+U single point (9 atoms, 120 k-points, spin-polarised, light settings): 37 s on 4 vCPUs (Intel Xeon).", "r²SCAN+U single point with exchange couplings (9 atoms, 720 k-points, spin-polarised): 38 min on 16 vCPUs (Intel Xeon).", "UppASD, classical Heisenberg Monte Carlo temperature scan with the model's ground state and spin waves (1 spin and 47 couplings per cell, supercells of some thousands of spins): 28 s on 16 vCPUs (AMD EPYC).", "Together these used 10 vCPU-hours."]}}